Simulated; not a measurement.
{"material": "amorphous Ca₂Sc₂O₅ on GaN", "family": "amorphous insulators on GaN and silicon carbide", "design": {"channel": "GaN", "host": "Ca", "guest": "Sc", "share": 0.5, "nitrogen": 0}, "what": "band alignment of amorphous Ca₂Sc₂O₅ on GaN(0001)", "method": "The line-up is the mean of 10 stacks in r²SCAN, and the insulator's edges are the median of 6 vibrating cells in dielectric-dependent PBE0. All were quenched with the learned potential PET-MAD. The channel's edges are HSE06's, with spin–orbit coupling. The code is our DFT code, but for the channel's lattice and spin–orbit shift and the permittivity, which are VASP's. The interfaces are abrupt, with no interlayer. A stack has a gap if r²SCAN gives it over 0.3 eV at its one k-point. The others are averaged in, and the barriers are unsound if they are the majority. The optical permittivity is from r²SCAN in VASP.", "check_against_measurements": {"summary": "Barriers for holes were compared with 18 photoemission values from three groups, mostly of simple oxides on GaN. A change of insulator within one group's values was 0.63 eV off, against 1.03 eV for predicting no change, but among the metal oxides alone it was hardly better than predicting no change. Barriers for electrons failed the same check (1.6 eV off, no better than no change), and oxynitrides, the interface's own dipole and the other properties are unchecked.", "properties": {"barrier for holes": {"bar": "missed, with an error in a change of 0.63 eV, where 0.5 was allowed and predicting no change gives 1.03", "least_change_taken_as_resolved": "0.65 eV"}}, "failed": {"barrier for electrons": "an error in a change of 1.63 eV, against a bar of 0.50 and 1.60 for predicting no change"}}, "known_limit": "Against 12 measured cases on GaN and SiC, ten of this method's conduction edges were within about 0.8 eV, as often high as low. MgO's was about 3 eV too low, and that of an oxide of Al and Ti 1.5 eV too high. So a change in the barrier for electrons between insulators was no better than predicting none.", "caveats": ["By our own rule, a cell is partly crystallised if its cations' strongest Bragg peak is over half a perfect crystal's. Glassy ones have 0.15 to 0.4 of it, and some lie between.", "The hybrid's gaps of these glasses can miss those of real films by about 2 eV either way. Silica's is 9.9 eV against a measured 8.9 (Afanas'ev and Stesmans, 2000), and MgO's barriers on GaN are 2.3 eV for holes and 0.1 for electrons, against a measured 1.2 and 2.8 (Supardan and colleagues, 2019)."], "percent_of_stacks_with_a_gap": 100.0, "channel_gap_ev": 3.154, "values": {"electron_barrier_ev": 1.497, "hole_barrier_ev": 1.0, "insulator_gap_ev": 5.651}, "standard_errors_of_sampling": {"electron_barrier_ev": 0.124, "hole_barrier_ev": 0.129, "insulator_gap_ev": 0.046}, "partly_crystallised_but_counted_with_the_rest": {"stacks": "0 of 10", "cells_of_the_glass": "0 of 6"}, "definitions": "The barrier for holes is the channel's valence edge less the insulator's, and that for electrons is the insulator's conduction edge less the channel's. By our own rule, the glass's valence edge passes over one filled level for every 20 anions, which in oxides usually puts it 0.2 to 0.7 eV under the highest, and with nitrogen can put it further. Its conduction edge passes over up to as many empty levels that are spread over fewer than ten atoms.", "run_times": ["r²SCAN and HSE06 on the channel's crystal in our DFT code (4 atoms): 11 s on 16 vCPUs (Intel Xeon).", "melt, quench and vibrations of the glass with PET-MAD, 6 runs (108 atoms): 1,427 to 1,481 s each on 4 vCPUs (Intel Xeon).", "r²SCAN relaxation of the glass in our DFT code, 6 runs (108 atoms): 115 to 456 s each on 16 vCPUs (AMD EPYC).", "levels of the glass in our DFT code, once with HSE06 and twice with dielectric-dependent PBE0, 6 runs (108 atoms): 247 to 586 s each on 16 vCPUs (AMD EPYC, Intel Xeon).", "melt and quench of the insulator on the channel with PET-MAD, 10 runs (294 atoms): 735 to 2,307 s each on 16 vCPUs (AMD EPYC, Intel Xeon).", "r²SCAN relaxation of the stack in our DFT code, 10 runs (384 atoms): 409 to 1,208 s each on 16 vCPUs (AMD EPYC, Intel Xeon)."]}